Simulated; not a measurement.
{"subject": "A step of wet etching: the Ge–H bond of GeH(GeH₃)₂–H, attacked in water by F⁻, with 2 further water molecules", "context": "The cluster is a free molecule that stands for one site of germanium, with no lattice to hold it. The etchant is met in ammonium fluoride and buffered HF. Clusters and etchants are crossed systematically, so this needn't be a workable etch, and one step's rate isn't a film's etch rate.", "cluster_smiles": "[GeH3][GeH:1]([GeH3])[H:2]", "etchant_smiles": "[F-:3]", "numbered_atoms": "1 is the centre, 2 leaves it, and 3 or an atom like it attacks. Protons on N, O, S and halogens are free to move, so the names are of the starting forms.", "total_charge": -1, "method": {"search": "A learned potential (OrbMol-v2), with a correction for the solvent that we fitted to DFT, searched at random for the complexes, intermediates and saddles, with protons passing directly or by way of the other molecules. It kept only paths on which the named etchant breaks the named bond, though a water may bind the centre too, and which leave the cluster's other bonds whole. So an attack by another of the molecules, on another bond or on a capping group may be faster. Most of that search ran on a quicker network that we taught to copy the potential, which then refined the lowest. All structures are closed shells, so no path by way of radicals, or of the solid's own electrons and holes, was searched.", "structures_and_vibrations": "B3LYP-D4 in PySCF, in a C-PCM continuum of water with SMD's radii (but at least 2 Å for metals), then converged the lowest candidates, followed each saddle downhill to both its ends by relaxations in short steps, and gave the vibrations, by differences of its forces. Its basis is def2-SVP on H to F, and def2-TZVP on heavier atoms without the main groups' f functions, with diffuse functions on N, chalcogens and halogens. Every structure, vibration and energy here is from DFT or beyond. ", "energies": "Final energies are single points by PySCF, in the def2-TZVPD basis with density fitting, in SMD's continuum of water at 25 °C, with SMD18's radii for Br and I and at least 2 Å for each metal. Elements past Kr have def2's scalar-relativistic core potentials, and there is no other relativity, no spin–orbit coupling and no counterpoise correction. The second continuum is C-PCM, with 1.2 times the van der Waals radii (1.32 Å for H, and at least 2.4 Å for metals) and no surface tensions. The values in a vacuum are on the same structures. There most ions with two or more negative charges don't bind their last electrons, which only the basis holds in. CCSD(T) is a composite estimate of its basis limit in a vacuum, with ωB97M-V's solvation energy added: Hartree–Fock in quadruple zeta, MP2's correlation extrapolated from triple and quadruple zeta (both by PySCF), and Psi4's DLPNO-CCSD(T) less its local MP2 in triple zeta, with its normal cut-offs, but for a tight one on pairs and looser ones on triples. The bases are jun-cc-pV(n+d)Z for H, B to F and Al to Cl, cc-pwCVnZ for the d block, and aug-cc-pwCVnZ less its highest diffuse shell for the heavier p block, with core potentials from Cu on. The d block's outer cores and the heavier p block's d shells are correlated, and other cores are frozen. On 14 small reactions of ours, the local approximation was 0.014 eV (0.6% of their mean size) from canonical CCSD(T) on average, and at most 0.04 eV (3%), and bound every complex a little too weakly.", "charges_and_bond_orders": "Charges, Wiberg's bond orders (both in intrinsic atomic orbitals) and frontier levels are ωB97M-V's in SMD. Atoms are numbered by their lines in that point's own structure, and angles are in degrees.", "free_energies": "A free energy adds to each method's energy the zero-point and thermal terms of a rigid rotor and harmonic oscillator, with Grimme's free-rotor entropy for soft modes, at 1 mol/L. Each state is the lowest arrangement that was found for it, with no symmetry number or entropy of conformers, so values are for one bond. Changes of conformer and of hydrogen bonds, the moves of protons away from an intermediate's centre or within the reactants' and products' complexes, and a metal's uptake of water are all taken to be fast.", "barriers_and_rates": "The barrier is the largest rise in free energy along the path, from the separate reactants, their complex, or any intermediate that is reached before that rise's top. B3LYP-D4, with estimated thermal terms, judges which minima off the path are so reached. But where such a minimum seemed deep enough to raise the barrier, and its way in lay within about 30 kJ/mol of that top, ωB97M-V at 25 °C settles it for all methods. Every method's barrier is along the path that is lowest by ωB97M-V, which needn't be its own lowest. Rates are Eyring's, with no tunnelling or recrossing. The continuum is that of pure water at 25 °C at every temperature, which is a rough stand-in for a hot or concentrated bath, and its own entropy is counted in the energy. Bringing molecules together costs a gas's entropy here, so a barrier from the separate reactants probably grows too fast with temperature, by roughly 15 kJ/mol in 100 K, and these rates give no reliable activation energy."}, "known_errors": "These calculations missed their check against measurements, in every method. On 31 measured rates of molecules in water, ωB97M-V's barriers are 13 kJ/mol (17%) off on average, which is over a hundredfold in rate. It orders 49 of 53 clearly different pairs of molecules' rates rightly, but its differences are about as far off as the measured ones are large. Against 19 etch rates of Si, Ge and their compounds, each taken as one site's barrier, it's 27 kJ/mol (30%) off, and orders only 16 of 21 clear pairs rightly, so it doesn't predict selectivities. Its 22 activation energies are 30 kJ/mol (51%) too low on average. No molecule tested an oxidation, fluoride's attack on Si, or any bond of Si or Ge but Si–O, and nothing tested HfO₂, ZrO₂, a low-k film or any III–V compound but AlN. For bonds of Ge, ωB97M-V rightly makes SiGe slower than Si in TMAH, but with a barrier 40 kJ/mol (46%) too high. That of Ge in H₂O₂ is 57 (83%) too high, which wrongly makes it slower than Si there, though it really etches far faster. In our own tests, three new searches in place of the one, with an earlier and less thorough way of following them up, moved 102 barriers by 4 kJ/mol (6%) on average, 13 of them by over 10, and by at most 26. Converging and vibrating the structures again in a triple-zeta basis on every atom moved 21 smaller cases' barriers by 1.2 kJ/mol (1.4%) on average, and by at most 4. The forces leave out the grid's response. Adding it, on a finer grid, moved 34 structures' free energies by 0.3 kJ/mol on average (0.4% of a typical barrier), and by at most 3.", "separate_reactants": {"about": "The zero of every level is the cluster alone at 1 mol/L, and the etchant together with its waters at 1 mol/L, each in the continuum.", "cluster": {"centre": "Ge2", "centre's_charge": 0.15, "centre's_neighbours": [{"atoms": "Ge2–H7", "group": "H, which leaves", "length_ang": 1.546, "bond_order": 0.97, "charge": -0.08}, {"atoms": "Ge2–Ge1", "group": "GeH₃", "length_ang": 2.437, "bond_order": 0.99, "charge": 0.28, "angle_from_the_leaving_atom": 110}, {"atoms": "Ge2–Ge3", "group": "GeH₃", "length_ang": 2.437, "bond_order": 0.99, "charge": 0.28, "angle_from_the_leaving_atom": 110}, {"atoms": "Ge2–H8", "group": "H", "length_ang": 1.546, "bond_order": 0.97, "charge": -0.08, "angle_from_the_leaving_atom": 107}], "highest_filled_eV": -9.348, "lowest_empty_eV": 1.337}, "etchant_with_its_waters": {"molecules": "F⁻ + 2 H₂O", "highest_filled_eV": -10.877, "imaginary_modes_counted_as_real_per_cm": ["32i"]}}, "mechanism": "direct: no adduct of the new group was found to lie on the path", "lowest_path_found": [{"point": "the reactants' complex", "molecules": "Ge₃H₈ + F⁻ + 2 H₂O", "free_energy_at_25_C_kJ_per_mol": {"ωB97M-V": 29.4, "PBE0-D3(BJ)": 29.3, "r²SCAN-D4": 28.8, "LC-ωPBE-D3(BJ)": 29.3, "ωB97M-V in C-PCM": 40.1}, "energy_without_thermal_terms_by_ωB97M-V_kJ_per_mol": -19.7, "centre": "Ge2", "centre's_charge": 0.14, "centre's_neighbours": [{"atoms": "Ge2–H4", "group": "H, which leaves", "length_ang": 1.543, "bond_order": 0.97, "charge": -0.08}, {"atoms": "Ge2–Ge1", "group": "GeH₃", "length_ang": 2.436, "bond_order": 0.99, "charge": 0.27, "angle_from_the_leaving_atom": 110}, {"atoms": "Ge2–Ge3", "group": "GeH₃", "length_ang": 2.435, "bond_order": 1.0, "charge": 0.27, "angle_from_the_leaving_atom": 111}, {"atoms": "Ge2–H11", "group": "H", "length_ang": 1.546, "bond_order": 0.97, "charge": -0.07, "angle_from_the_leaving_atom": 107}]}, {"point": "saddle 1", "what": "Between the two ends of its descents, Ge2–F5 forms, Ge2–H4 breaks and H17 moves from O7 to H4.", "unstable_mode_per_cm": "485i", "that_mode_mostly_changes": ["O7–H17"], "free_energy_at_25_C_kJ_per_mol": {"ωB97M-V": 165.4, "PBE0-D3(BJ)": 159.8, "r²SCAN-D4": 147.8, "LC-ωPBE-D3(BJ)": 172.0, "ωB97M-V in C-PCM": 169.6}, "energy_without_thermal_terms_by_ωB97M-V_kJ_per_mol": 119.5, "centre": "Ge2", "centre's_charge": 0.54, "centre's_neighbours": [{"atoms": "Ge2–H4", "group": "H₂, which leaves", "length_ang": 2.175, "bond_order": 0.17, "charge": -0.24}, {"atoms": "Ge2–Ge1", "group": "GeH₃", "length_ang": 2.438, "bond_order": 0.97, "charge": 0.27, "angle_from_the_leaving_atom": 83}, {"atoms": "Ge2–Ge3", "group": "GeH₃", "length_ang": 2.438, "bond_order": 0.97, "charge": 0.28, "angle_from_the_leaving_atom": 83}, {"atoms": "Ge2–F5", "group": "F", "length_ang": 1.889, "bond_order": 0.47, "charge": -0.66, "hydrogen_bonds_accepted": 0, "angle_from_the_leaving_atom": 175}, {"atoms": "Ge2–H11", "group": "H", "length_ang": 1.542, "bond_order": 0.93, "charge": -0.09, "angle_from_the_leaving_atom": 79}], "other_changing_bonds": [{"atoms": "H4–H17", "length_ang": 0.913, "bond_order": 0.62}, {"atoms": "O7–H17", "length_ang": 1.415, "bond_order": 0.27}]}, {"point": "the products' complex", "molecules": "Ge₃H₈OF⁻ + H₂ + H₂O", "free_energy_at_25_C_kJ_per_mol": {"ωB97M-V": 40.0, "PBE0-D3(BJ)": 53.8, "r²SCAN-D4": 39.1, "LC-ωPBE-D3(BJ)": 49.5, "ωB97M-V in C-PCM": 39.8}, "energy_without_thermal_terms_by_ωB97M-V_kJ_per_mol": 10.6, "centre": "Ge2", "centre's_charge": 0.6, "centre's_neighbours": [{"atoms": "Ge2–H4", "group": "H₂, which leaves", "length_ang": 3.568, "bond_order": 0, "charge": 0.0}, {"atoms": "Ge2–Ge1", "group": "GeH₃", "length_ang": 2.431, "bond_order": 0.96, "charge": 0.25}, {"atoms": "Ge2–Ge3", "group": "GeH₃", "length_ang": 2.434, "bond_order": 0.96, "charge": 0.24}, {"atoms": "Ge2–F5", "group": "F", "length_ang": 2.383, "bond_order": 0.16, "charge": -0.74, "hydrogen_bonds_accepted": 1}, {"atoms": "Ge2–O7", "group": "OH", "length_ang": 1.905, "bond_order": 0.61, "charge": -0.95, "hydrogen_bonds_accepted": 0}, {"atoms": "Ge2–H11", "group": "H", "length_ang": 1.539, "bond_order": 0.94, "charge": -0.1}], "imaginary_modes_counted_as_real_per_cm": ["34i"]}], "barrier": {"at_25_C_kJ_per_mol": {"ωB97M-V": 165.4, "PBE0-D3(BJ)": 159.8, "r²SCAN-D4": 147.8, "LC-ωPBE-D3(BJ)": 172.0, "ωB97M-V in C-PCM": 169.6}, "range_over_the_methods_kJ_per_mol": 24.2, "that_range_as_percent_of_ωB97M-V's_barrier": 15, "by_ωB97M-V_it_runs": "from the separate reactants to saddle 1", "its_parts_by_ωB97M-V_kJ_per_mol": {"energy_in_a_vacuum": 60.8, "the_continuum": 58.7, "zero_point_energy": -3.1, "thermal_enthalpy": 0.7, "minus_T_times_entropy": 48.2}, "the_same_rise_by_the_structures'_B3LYP-D4_kJ_per_mol": 165.6}, "rates": [{"celsius": 25, "barrier_by_ωB97M-V_kJ_per_mol": 165.4, "log10_of_the_rate_per_second_with_1_mol_per_L_of_etchant": {"ωB97M-V": -16.2, "PBE0-D3(BJ)": -15.2, "r²SCAN-D4": -13.1, "LC-ωPBE-D3(BJ)": -17.3, "ωB97M-V in C-PCM": -16.9}, "log10_of_the_dilute_rate_constant_from_the_separate_reactants_by_ωB97M-V_L_per_mol_s": -16.2}, {"celsius": 80, "barrier_by_ωB97M-V_kJ_per_mol": 174.3, "log10_of_the_rate_per_second_with_1_mol_per_L_of_etchant": {"ωB97M-V": -12.9, "PBE0-D3(BJ)": -12.1, "r²SCAN-D4": -10.3, "LC-ωPBE-D3(BJ)": -13.9, "ωB97M-V in C-PCM": -13.5}}], "net_reaction": {"about": "That bond's reaction with the neutral reagent, between separate molecules in the continuum with no explicit water, each at 1 mol/L but for water, which is pure. Against eight measured equilibria, ωB97M-V's net reactions are 28 kJ/mol (109%) too favourable for the four in which HF replaces a borate's OH, and 6 (47%) off on average for the rest. Against the NBS tables (Wagman et al., J. Phys. Chem. Ref. Data 11, Suppl. 2, 1982), ωB97M-V in SMD hydrates a lone HF 14 kJ/mol (43%) too weakly, and a water 4 kJ/mol (16%) too strongly, which by itself makes the side with HF too high.", "smiles": "F + [GeH3][GeH2][GeH3] >> [F][GeH]([GeH3])[GeH3] + [H][H]", "free_energy_at_25_C_kJ_per_mol": {"ωB97M-V": -27.2, "PBE0-D3(BJ)": -18.7, "r²SCAN-D4": -31.8, "LC-ωPBE-D3(BJ)": -21.8, "CCSD(T)": -19.0, "ωB97M-V in C-PCM": -24.4}, "energy_without_thermal_terms_by_ωB97M-V_kJ_per_mol": -21.5}, "other_saddles_or_held_points": {"about": "These are the structures' own B3LYP-D4 energies, with no thermal terms, above the reactants' complex. None is on the paths above.", "list": [{"between": ["the products' complex", "an intermediate with the bond broken and a new group on the centre"], "is_a_saddle": true, "energy_kJ_per_mol": 156.4, "changing_bonds_ang": ["H–H 1.08", "O–H 1.18"]}]}, "starts_in_the_search": 10533, "series": ["Ge–H, with H or GeH₃ on the centre, in which what changes is the number of GeH₃ groups on the centre", "MH–H with two M′H₃ groups, in which what changes is the elements M and M′", "GeH(GeH₃)₂–H with each etchant"], "structures_ang": {"the separate cluster": ["Ge 0.078 -1.775 1.013", "Ge -0.942 0.286 0.205", "Ge 0.616 1.564 -1.163", "H 1.325 -1.458 1.865", "H -0.905 -2.591 1.881", "H 0.518 -2.656 -0.175", "H -2.202 -0.053 -0.624", "H -1.400 1.145 1.406", "H -0.028 2.865 -1.689", "H 1.074 0.728 -2.376", "H 1.867 1.945 -0.344"], "the reactants' complex": ["Ge 1.785 -2.330 -0.085", "Ge 0.875 -0.388 1.072", "Ge 1.039 1.583 -0.348", "H -0.592 -0.652 1.468", "F -2.870 0.791 -0.575", "O -1.767 -1.195 -1.729", "O -2.383 2.090 1.561", "H 1.102 -2.506 -1.458", "H 3.298 -2.149 -0.327", "H 1.579 -3.629 0.724", "H 1.671 -0.148 2.375", "H 0.440 2.833 0.333", "H 0.303 1.361 -1.684", "H 2.521 1.880 -0.661", "H -2.170 -0.400 -1.260", "H -0.811 -1.108 -1.602", "H -1.466 2.392 1.484", "H -2.553 1.574 0.711"], "saddle 1": ["Ge 0.038 -0.770 -1.888", "Ge -1.681 0.292 -0.523", "Ge -1.118 2.274 0.782", "H -0.656 -0.734 1.098", "F -2.694 1.107 -1.893", "O 2.742 -2.302 0.537", "O 1.535 -0.328 1.769", "H 0.197 -2.258 -1.520", "H 1.387 -0.061 -1.664", "H -0.334 -0.663 -3.383", "H -2.806 -0.612 0.022", "H -1.833 3.513 0.202", "H 0.404 2.512 0.727", "H -1.537 2.101 2.254", "H 2.166 -2.517 -0.212", "H 2.283 -1.517 0.990", "H 0.202 -0.563 1.357", "H 1.707 0.527 1.346"], "the products' complex": ["Ge 0.321 0.039 -2.123", "Ge -0.800 1.077 -0.232", "Ge -0.328 0.168 1.977", "H 2.645 0.844 0.665", "F -1.970 -0.993 -0.396", "O -0.893 -3.226 0.197", "O -0.001 2.803 -0.149", "H 0.998 -1.281 -1.698", "H 1.422 0.956 -2.712", "H -0.670 -0.285 -3.263", "H -2.225 1.605 -0.471", "H 0.552 -1.097 1.872", "H 0.437 1.188 2.857", "H -1.620 -0.221 2.728", "H -1.310 -2.338 -0.035", "H -0.201 -3.002 0.836", "H 0.951 2.724 0.017", "H 2.692 1.037 -0.070"]}, "run_times": ["search by a learned potential (OrbMol-v2) plus a model of solvation, 3 runs (11 to 18 atoms): 69 to 1,681 s each on 16 vCPUs (AMD EPYC).", "convergence of saddles, with the descents to their ends, by B3LYP-D4 in C-PCM water, in PySCF, 3 runs (18 atoms): 452 to 1,014 s each on 8 vCPUs (AMD EPYC, Intel Xeon).", "relaxation of the lowest candidates by B3LYP-D4 in C-PCM water, in PySCF, 2 runs (18 atoms): 275 to 451 s each on 8 vCPUs (AMD EPYC).", "vibrations by B3LYP-D4 in C-PCM water, in PySCF, 3 runs (18 atoms): 242 to 380 s each on 16 vCPUs (AMD EPYC).", "relaxation of the lowest candidates by B3LYP-D4 in C-PCM water, in PySCF, 5 runs (2 to 11 atoms): 12 to 118 s each on 4 vCPUs (AMD EPYC, Intel Xeon).", "vibrations by B3LYP-D4 in C-PCM water, in PySCF, 5 runs (2 to 11 atoms): 4 to 311 s each on 4 vCPUs (AMD EPYC).", "search by a learned potential (OrbMol-v2) plus a model of solvation, 3 runs (2 to 7 atoms): 11 to 398 s each on 4 vCPUs (AMD EPYC).", "def2-TZVPD single points in PySCF, in four functionals in SMD water, and in ωB97M-V also in C-PCM and a vacuum, 8 runs (2 to 18 atoms): 5 to 467 s each on 4 vCPUs (AMD EPYC, Intel Xeon)."]}